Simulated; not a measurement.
{"formula": "CaEu2Cu2O6", "space_group": "C2/c", "property": "optical response and colour of a metal", "method": {"name": "r²SCAN+U (U = 3 eV on Cu)", "program": "dft", "known_error": "In our tests on 21 metals, its reflectance near 633 nm missed the measured one by 4 percentage points in the median, but by 19 to 28 in copper, TiN and AuAl₂, and in an earlier test by 38 in VN."}, "notes": ["The spectrum is that of independent particles, without local fields or spin–orbit coupling. The free electrons' damping isn't calculated, but taken as 0.1 eV. The transitions between bands are smeared by 0.1 eV, and their lifetimes, which would smooth peaks and dips, are left out.", "A reflectance is a flat surface's at normal incidence, and the colour is that of its mirror reflection in daylight. They and ε are means over polarisations. The film is free-standing and has that mean ε, and the sunlight is AM1.5G. The sphere is far smaller than the wavelength, and a value for a range is a mean over photon energy.", "These are the figures of the magnetic order that is given, and can change much with that order. The plasma energy and colour can be far off if the moments are false. r²SCAN+U misplaces the f levels of Eu, so the transitions from or to them are unreliable.", "The remaining notes are on the crystal's structure and ground state.", "r²SCAN can make the volume of a compound of divalent Eu 5% too small. It also binds trivalent Eu too weakly, by about 0.6 eV for each Eu atom beyond its usual error, in our test against measurement.", "r²SCAN+U can choose the wrong magnetic order, or give one to a crystal that really has none."], "caution": "Some of these results are doubtful; see the notes after them.", "values": {"unscreened_plasma_energy_of_free_electrons_eV": null, "polarisation_of_plasmon_and_onset": "none, as they are those of the mean ε", "lowest_plasmon_eV": null, "interband_onset_eV": null, "reflectance_percent": {"450 nm": 17, "550 nm": 14, "633 nm": 13, "650 nm": 12}, "permittivity_at_633_nm": {"ε1": 4.4, "ε2": 0.35}, "interband_ε2": {"0.5 eV": 13, "0.75 eV": 4.5, "1 eV": 3.6, "1.25 eV": 2.0, "1.5 eV": 0.7, "2 eV": 0.38, "3 eV": 2.1, "5 eV": 1.7}, "colour_CIELAB": {"L*": 44, "a*": 1, "b*": -6, "C*": 6}, "sunlight_absorbed_by_an_opaque_piece_percent": 85, "daylight_through_a_10_nm_film_percent": 90, "width_of_hyperbolic_range_eV": 0.0, "absorption_of_a_small_sphere_in_water_um2_per_um3": {"400 to 700 nm": 2.6, "700 to 1350 nm": 5.0}, "mean_interband_ε2_from_800_to_2500_nm": 3.9}, "structure": {"cell": {"a": 15.362, "b": 6.139, "c": 6.094, "beta": 106.79}, "sites": [["Ca", "4e", 0, 0.0417, 0.25], ["Eu", "8f", 0.1958, 0.1869, 0.7196], ["Cu", "8f", 0.0818, 0.4091, 0.9963], ["O", "8f", 0.0417, 0.3014, 0.5391], ["O", "8f", 0.1251, 0.1139, 0.0317], ["O", "8f", 0.2031, 0.4861, 0.4803]], "relaxed_in": "r²SCAN+U (U = 3 eV on Cu)", "starting_structure": "a measured one from the Crystallography Open Database"}, "ground_state": {"method": "r²SCAN+U", "program": "dft", "energy_above_hull_meV_per_atom": 36, "magnetic_order": "ferromagnetic", "kind_of_order_is_decided_in_this_method": false}, "notes_on_the_results": {"notes": ["In this method it is a semimetal, whose few free carriers depend on how the Fermi level is smeared. Their plasma energy comes out about 0.2 eV (0.3 along b, 0.2 at 3° from a and 0.1 nearly perpendicular to the ab plane), which is too rough to count as a value, and the plasmon gets none either.", "Up to 8 eV, the mean ε₂ of the transitions between bands has local peaks of 0.78 at 2.3 eV, 3.0 at 3.4 eV and 2.1 at 4.6 eV. It is already over 1 at 0.3 eV, the lowest energy that is looked at, so no onset is given. But it falls under 1 higher up. Counting only energies below 5 eV, it stays there longest from 1.40 eV, and that stretch ends at 2.84 eV.", "Between 0.5 and 5 eV, a small sphere of it in water absorbs with its most prominent peak at 1.20 eV, where its cross-section for each volume is 9.0 μm² per μm³ and ε is 0.39 + 3.4i for the polarisation that absorbs most. By 5 eV that cross-section has risen further, to 11. The sphere's plasmon needs ε₁ near −3.5 and a small ε₂.", "From 0.52 eV to 0.79 eV, ε₁ is negative for one polarisation and positive for another. But to count as hyperbolic it has to be larger in size than ε₂ in both, and no such range is 0.05 eV wide. Within that stretch it comes nearest at 0.68 eV, where ε is −3.1 + 7.6i nearly perpendicular to the bc plane and 4.0 + 3.6i at 3° from c.", "The remaining notes are on the crystal's structure and ground state.", "Its Eu has a moment of about 6 μB, which marks it as trivalent, or nearly so. The real trivalent ion has no moment in its ground state, since its orbital moment, which is left out here, cancels its spin. r²SCAN+U also puts its one empty majority-spin 4f level at or just above the Fermi level, which closes any real gap or makes it far too narrow.", "The magnetic order is undecided, since the lowest states are too close to rank with confidence.", "r²SCAN puts europium's filled 4f states too high, which often closes a gap, and then makes its magnetic order unreliable. In that functional the crystal's electrons nearly fill whole bands, so the real one may well be a semiconductor."]}, "run_times": {"this_property": ["r²SCAN+U single point with independent-particle optics (22 atoms, 384 k-points, 278 bands, k·p interpolation between the k-points, spin-polarised): 4.3 min on 16 vCPUs (AMD EPYC)."]}}